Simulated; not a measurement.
{"formula": "MgRuB", "space_group": "Cmcm", "property": "Mössbauer parameters", "of": {"nucleus": "99Ru"}, "method": {"name": "r²SCAN", "program": "dft", "known_error": "In our tests its isomer shifts missed 11 measured ones by 0.06 mm/s on average, of a range of 1.9."}, "notes": ["The parameters are for atoms at rest. Velocities are for the γ ray of 89.4 keV. The coupling is eQVzz, for the excited level's tabulated quadrupole moment Q of +231 mb (Stone, IAEA, INDC(NDS)-0833, 2021).", "The isomer shift is against Ru metal, from the density at the nucleus by a straight line that is fitted to the measured shifts of 11 sites. Four of those are complex ions, which we calculated in salts of our own choice. We haven't compared this nucleus's calculated couplings with measured ones."], "caution": "The crystal's structure or ground state is in some doubt; see the notes after the results.", "values": {"sites": {"Ru": {"isomer_shift_mm_per_s": -0.27, "quadrupole_coupling_mm_per_s": -0.36, "Vzz_1e21_V_per_m2": -4.67, "asymmetry": 0.06, "Vzz_axis": "at 51° to its shortest bond (to B)"}}}, "structure": {"cell": {"a": 2.988, "b": 9.057, "c": 5.725}, "sites": [["Mg", "4c", 0, 0.2819, 0.25], ["Ru", "4a", 0, 0, 0], ["B", "4c", 0, 0.5534, 0.25]], "relaxed_in": "r²SCAN", "starting_structure": "a calculated one from the Alexandria database"}, "ground_state": {"method": "r²SCAN", "program": "dft", "energy_above_hull_meV_per_atom": 54, "magnetic_order": "none"}, "notes_on_the_results": {"notes": ["By Löwdin's projections, Ru's d orbitals hold 7.54 electrons, and dxy + dx²−y² − (dxz + dyz)/2 − dz² is +0.21, with z along the axis of Vzz. These counts move charge from anions to cations, so they compare only between sites with like neighbours, and to about 0.03 electron. A positive imbalance makes Vzz more positive, but uneven p orbitals, which aren't counted, often outweigh it.", "The remaining notes are on the crystal's structure and ground state.", "Another structure of this formula, one from Alexandria in space group Fddd, lies 31 meV per atom below the crystal."]}, "run_times": {"this_property": ["r²SCAN single point with electric field gradients (6 atoms, 4,860 k-points): 12 s on 16 vCPUs (AMD EPYC).", "r²SCAN single point with electric field gradients (6 atoms, 2,400 k-points): 20 s on 4 vCPUs (AMD EPYC).", "r²SCAN single point (6 atoms, 1,152 k-points): 17 s on 4 vCPUs (AMD EPYC).", "Together these used 5.7 vCPU-minutes."]}}